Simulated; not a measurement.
{"material": "monolayer MoSe₂ on TaS₂", "family": "contacts to monolayer semiconductors", "design": {"channel": "MoSe2", "contact": "TaS2", "face": null}, "system": "monolayer MoSe₂ on TaS₂", "channel": "MoSe₂", "contact": "TaS₂", "contact_structure": "2H", "contact_face": "(0001)", "method": "One unstrained sheet on a slab of the contact, relaxed in r²SCAN+rVV10 by our DFT code, with 0.1 eV of Gaussian smearing, from a structure that the learned potential PET-MAD had chosen and relaxed. The free sheet's HSE06 band edges, with spin–orbit shifts from r²SCAN in VASP, are placed by the electrostatic potential at the sheet's innermost atoms. The values are the cells' weighted mean.", "check_against_measurements": {"summary": "Against published spectra of 18 monolayers on clean conductors (such as those of Bruix et al.), hole barriers were 0.20 eV off (root mean square, and 0.64 at worst), and the change from one channel to another 0.13 eV off, while three monolayer transistors' electron barriers (Xing et al. and Liu et al.) were 0.16 to 0.63 eV under the calculated ones. The change from one contact to another is much less sure: in those spectra it was 0.23 eV off, no better than predicting no change (0.20), and in devices, mostly of thicker flakes that were calculated as one sheet, it was 0.34 eV off against 0.42, a gain that rests on one laboratory's series, with only 5 of 14 large calculated changes measured at half their size or more. One more measured contact gave no result, as its relaxation didn't settle. A later comparison, with one spectrum each of MoSSe, WSSe, PtTe₂, phosphorene, arsenene and PbI₂ (such as that of Sakano et al.), was worse: their hole barriers were 0.38 eV off (0.73 for phosphorene), and a change of channel 0.41 eV, against 0.73 for predicting none. Beyond those, only the dichalcogenides of Mo and W, PtSe₂, InSe and GaSe were compared. The other properties, the metallic compounds and most of the other contacts weren't.", "properties": {"electron barrier": {"bar": "missed, with an error of 0.23 eV in a change of contact in spectra, against 0.20 for predicting no change, though it met the bar in devices and, over all the spectra, for a change of channel", "least_change_taken_as_resolved": "0.45 eV"}, "hole barrier": {"bar": "missed, with an error of 0.23 eV in a change of contact in spectra, against 0.20 for predicting no change, though it met the bar in devices and, over all the spectra, for a change of channel", "least_change_taken_as_resolved": "0.45 eV"}}, "failed": {"a barrier's change between two contacts, against spectra": "an error in a change of 0.23 eV, against a bar of 0.40 and 0.20 for predicting no change, though it beat that against devices"}}, "limits": "This is an ideal, clean and static contact to an undoped sheet, unlike a metal that is evaporated straight onto one. The free sheet's edges are moved rigidly, which leaves out the contact's screening of the gap and the mixing of their states. Barriers read from transistors can be far lower. Only pure Fe, Co and Ni have spin, and no charge density wave is looked for. The sheet can shift one thin slab's work function by up to about 0.3 eV.", "definitions": "The electron barrier is the sheet's conduction edge less the Fermi level, and the hole barrier the Fermi level less its valence edge. The spacing is between the two facing planes of atoms. The work of separation parts the two without letting either relax.", "free_sheet": {"structure": "2H", "lattice_A": [3.304, 3.304], "ionisation_energy_eV": 5.622, "electron_affinity_eV": 3.817}, "values": {"electron_barrier_eV": 1.761, "hole_barrier_eV": 0.044, "work_function_of_slab_underside_eV": 6.133, "vacuum_level_change_on_adding_sheet_eV": -0.546, "rigid_work_of_separation_J_per_m2": 0.367, "spacing_between_outer_planes_A": 3.164}, "cells": [{"contact_thickness": "2 layers", "contact_strains": [-0.0059, -0.0059], "area_A2": 9.45, "weight": 0.855, "values": {"electron_barrier_eV": 1.762, "hole_barrier_eV": 0.044, "work_function_of_slab_underside_eV": 6.122, "vacuum_level_change_on_adding_sheet_eV": -0.534, "rigid_work_of_separation_J_per_m2": 0.379, "spacing_between_outer_planes_A": 3.129}, "largest_force_eV_per_A": 0.006, "structure_from_learned_potential": {"cell_A": [[3.304, 0.0, 0.0], [-1.652, 2.861, 0.0], [0.0, 0.0, 29.865]], "symbols": ["Mo", "Se", "Se", "S", "Ta", "S", "S", "Ta", "S"], "positions_A": [[0.095, 2.007, 21.208], [0.095, 3.915, 22.864], [0.096, 3.915, 19.554], [0.092, 0.096, 16.391], [1.742, 1.046, 14.826], [0.089, 0.09, 13.269], [0.0, 1.907, 10.124], [1.652, 0.954, 8.568], [0.0, 1.907, 7.0]]}, "structure_after_dft": {"cell_A": [[3.304, 0.0, 0.0], [-1.652, 2.861, 0.0], [0.0, 0.0, 29.865]], "symbols": ["Mo", "Se", "Se", "S", "Ta", "S", "S", "Ta", "S"], "positions_A": [[0.089, 1.999, 21.127], [0.089, 3.907, 22.785], [0.089, 3.906, 19.47], [0.054, 0.054, 16.341], [1.705, 1.007, 14.779], [0.053, 0.053, 13.224], [0.0, 1.907, 10.252], [1.652, 0.954, 8.698], [0.0, 1.907, 7.134]]}}, {"contact_thickness": "2 layers", "contact_strains": [0.0347, 0.0347], "area_A2": 122.88, "weight": 0.145, "values": {"electron_barrier_eV": 1.756, "hole_barrier_eV": 0.049, "work_function_of_slab_underside_eV": 6.199, "vacuum_level_change_on_adding_sheet_eV": -0.62, "rigid_work_of_separation_J_per_m2": 0.297, "spacing_between_outer_planes_A": 3.367}, "largest_force_eV_per_A": 0.025, "structure_from_learned_potential": {"cell_A": [[-3.304, 11.444, 0.0], [-8.259, -8.583, 0.0], [0.0, 0.0, 29.865]], "symbols": ["Mo", "Se", "Se", "Mo", "Se", "Se", "Mo", "Se", "Se", "Mo", "Se", "Se", "Mo", "Se", "Se", "Mo", "Se", "Se", "Mo", "Se", "Se", "Mo", "Se", "Se", "Mo", "Se", "Se", "Mo", "Se", "Se", "Mo", "Se", "Se", "Mo", "Se", "Se", "Mo", "Se", "Se", "S", "S", "S", "S", "S", "S", "S", "S", "S", "S", "S", "S", "Ta", "Ta", "Ta", "Ta", "Ta", "Ta", "Ta", "Ta", "Ta", "Ta", "Ta", "Ta", "S", "S", "S", "S", "S", "S", "S", "S", "S", "S", "S", "S", "S", "S", "S", "S", "S", "S", "S", "S", "S", "S", "S", "S", "Ta", "Ta", "Ta", "Ta", "Ta", "Ta", "Ta", "Ta", "Ta", "Ta", "Ta", "Ta", "S", "S", "S", "S", "S", "S", "S", "S", "S", "S", "S", "S"], "positions_A": [[-13.931, -0.49, 21.21], [-13.931, 1.421, 22.86], [-13.927, 1.413, 19.548], [-15.582, 2.376, 21.202], [-15.588, 4.281, 22.856], [-15.586, 4.279, 19.54], [-17.243, 5.23, 21.2], [-17.242, 7.134, 22.861], [-17.251, 7.138, 19.551], [-12.282, 2.374, 21.199], [-12.288, 4.281, 22.857], [-12.284, 4.286, 19.542], [-13.938, 5.234, 21.198], [-13.936, 7.139, 22.856], [-13.939, 7.14, 19.541], [-15.59, 8.088, 21.203], [-15.582, 9.997, 22.859], [-15.589, 9.99, 19.548], [-10.639, 5.24, 21.204], [-10.638, 7.147, 22.86], [-10.628, 7.153, 19.55], [-12.287, 8.098, 21.198], [-12.284, 10.005, 22.852], [-12.281, 10.003, 19.538], [-13.936, 10.953, 21.195], [-13.937, 12.86, 22.852], [-13.939, 12.862, 19.538], [-7.334, 5.231, 21.212], [-7.329, 7.142, 22.865], [-7.327, 7.142, 19.566], [-8.981, 8.102, 21.21], [-8.98, 10.011, 22.858], [-8.968, 10.007, 19.547], [-10.632, 10.959, 21.195], [-10.637, 12.862, 22.852], [-10.637, 12.867, 19.539], [-12.29, 13.817, 21.197], [-12.294, 15.722, 22.86], [-12.294, 15.735, 19.551], [0.002, 0.003, 16.136], [-1.655, 5.731, 16.134], [-2.478, 2.39, 16.14], [-3.318, -0.948, 16.128], [-4.134, -4.287, 16.107], [-4.134, 8.124, 16.125], [-4.949, 4.784, 16.124], [-5.782, 1.434, 16.135], [-6.62, -1.912, 16.126], [-7.431, -5.252, 16.126], [-8.247, 3.815, 16.122], [-9.085, 0.481, 16.135], [-1.93, 0.482, 14.616], [-3.578, 6.208, 14.607], [-4.404, 2.865, 14.615], [-5.237, -0.473, 14.609], [-6.063, -3.814, 14.601], [-6.06, 8.592, 14.602], [-6.879, 5.248, 14.6], [-7.707, 1.908, 14.607], [-8.539, -1.427, 14.607], [-1.103, 3.817, 14.614], [-10.185, 4.29, 14.608], [-2.753, 9.544, 14.608], [-0.006, 0.003, 13.095], [-1.655, 5.721, 13.094], [-2.48, 2.385, 13.099], [-3.308, -0.946, 13.093], [-4.133, -4.289, 13.083], [-4.131, 8.112, 13.09], [-4.953, 4.768, 13.09], [-5.781, 1.433, 13.094], [-6.613, -1.905, 13.09], [-7.441, -5.248, 13.091], [-8.261, 3.813, 13.088], [-9.088, 0.479, 13.093], [-1.376, -1.43, 10.038], [-3.028, 4.292, 10.038], [-3.854, 0.954, 10.038], [-4.68, -2.384, 10.038], [-5.506, -5.722, 10.038], [-5.506, 6.676, 10.038], [-6.332, 3.338, 10.038], [-7.158, 0.0, 10.038], [-7.984, -3.338, 10.038], [-8.81, -6.676, 10.038], [-9.636, 2.384, 10.038], [-10.462, -0.954, 10.038], [-1.927, 0.477, 8.527], [-3.579, 6.199, 8.527], [-4.405, 2.861, 8.527], [-5.231, -0.477, 8.527], [-6.057, -3.815, 8.527], [-6.057, 8.583, 8.527], [-6.883, 5.245, 8.527], [-7.708, 1.907, 8.527], [-8.534, -1.43, 8.527], [-1.101, 3.815, 8.527], [-10.186, 4.292, 8.527], [-2.753, 9.537, 8.527], [-1.376, -1.43, 7.0], [-3.028, 4.292, 7.0], [-3.854, 0.954, 7.0], [-4.68, -2.384, 7.0], [-5.506, -5.722, 7.0], [-5.506, 6.676, 7.0], [-6.332, 3.338, 7.0], [-7.158, 0.0, 7.0], [-7.984, -3.338, 7.0], [-8.81, -6.676, 7.0], [-9.636, 2.384, 7.0], [-10.462, -0.954, 7.0]]}, "structure_after_dft": {"cell_A": [[-3.304, 11.444, 0.0], [-8.259, -8.583, 0.0], [0.0, 0.0, 29.865]], "symbols": ["Mo", "Se", "Se", "Mo", "Se", "Se", "Mo", "Se", "Se", "Mo", "Se", "Se", "Mo", "Se", "Se", "Mo", "Se", "Se", "Mo", "Se", "Se", "Mo", "Se", "Se", "Mo", "Se", "Se", "Mo", "Se", "Se", "Mo", "Se", "Se", "Mo", "Se", "Se", "Mo", "Se", "Se", "S", "S", "S", "S", "S", "S", "S", "S", "S", "S", "S", "S", "Ta", "Ta", "Ta", "Ta", "Ta", "Ta", "Ta", "Ta", "Ta", "Ta", "Ta", "Ta", "S", "S", "S", "S", "S", "S", "S", "S", "S", "S", "S", "S", "S", "S", "S", "S", "S", "S", "S", "S", "S", "S", "S", "S", "Ta", "Ta", "Ta", "Ta", "Ta", "Ta", "Ta", "Ta", "Ta", "Ta", "Ta", "Ta", "S", "S", "S", "S", "S", "S", "S", "S", "S", "S", "S", "S"], "positions_A": [[-13.928, -0.491, 21.161], [-13.925, 1.423, 22.81], [-13.922, 1.412, 19.496], [-15.576, 2.375, 21.151], [-15.584, 4.281, 22.806], [-15.584, 4.278, 19.484], [-17.241, 5.227, 21.149], [-17.241, 7.133, 22.813], [-17.252, 7.136, 19.502], [-12.276, 2.377, 21.147], [-12.286, 4.283, 22.806], [-12.283, 4.289, 19.486], [-13.936, 5.235, 21.146], [-13.934, 7.14, 22.806], [-13.94, 7.14, 19.485], [-15.59, 8.087, 21.153], [-15.578, 9.997, 22.81], [-15.589, 9.989, 19.498], [-10.637, 5.244, 21.154], [-10.636, 7.152, 22.812], [-10.627, 7.157, 19.499], [-12.287, 8.101, 21.147], [-12.281, 10.007, 22.801], [-12.28, 10.004, 19.48], [-13.932, 10.955, 21.143], [-13.933, 12.862, 22.802], [-13.935, 12.864, 19.481], [-7.333, 5.234, 21.164], [-7.325, 7.144, 22.821], [-7.324, 7.142, 19.514], [-8.976, 8.103, 21.161], [-8.976, 10.013, 22.809], [-8.964, 10.006, 19.496], [-10.629, 10.959, 21.143], [-10.636, 12.862, 22.803], [-10.635, 12.866, 19.483], [-12.287, 13.819, 21.145], [-12.293, 15.723, 22.812], [-12.293, 15.738, 19.502], [0.015, 0.01, 16.15], [-1.669, 5.734, 16.145], [-2.476, 2.386, 16.103], [-3.343, -0.946, 16.139], [-4.134, -4.292, 16.06], [-4.129, 8.105, 16.133], [-4.931, 4.8, 16.135], [-5.775, 1.415, 16.147], [-6.607, -1.905, 16.139], [-7.422, -5.282, 16.135], [-8.26, 3.813, 16.131], [-9.084, 0.477, 16.091], [-1.903, 0.406, 14.618], [-3.576, 6.209, 14.601], [-4.475, 2.882, 14.615], [-5.248, -0.478, 14.605], [-6.131, -3.794, 14.594], [-6.009, 8.639, 14.595], [-6.858, 5.177, 14.593], [-7.66, 1.95, 14.6], [-8.515, -1.492, 14.601], [-1.052, 3.87, 14.616], [-10.179, 4.279, 14.604], [-2.816, 9.559, 14.602], [0.007, 0.017, 13.076], [-1.67, 5.724, 13.077], [-2.477, 2.384, 13.145], [-3.331, -0.938, 13.079], [-4.131, -4.29, 13.113], [-4.124, 8.095, 13.069], [-4.931, 4.785, 13.072], [-5.768, 1.416, 13.078], [-6.598, -1.896, 13.066], [-7.432, -5.275, 13.076], [-8.273, 3.816, 13.067], [-9.086, 0.477, 13.125], [-1.376, -1.43, 10.104], [-3.028, 4.292, 10.104], [-3.854, 0.954, 10.104], [-4.68, -2.384, 10.104], [-5.506, -5.722, 10.104], [-5.506, 6.676, 10.104], [-6.332, 3.338, 10.104], [-7.158, 0.0, 10.104], [-7.984, -3.338, 10.104], [-8.81, -6.676, 10.104], [-9.636, 2.384, 10.104], [-10.462, -0.954, 10.104], [-1.927, 0.477, 8.589], [-3.579, 6.199, 8.589], [-4.405, 2.861, 8.589], [-5.231, -0.477, 8.589], [-6.057, -3.815, 8.589], [-6.057, 8.583, 8.589], [-6.883, 5.245, 8.589], [-7.708, 1.907, 8.589], [-8.534, -1.43, 8.589], [-1.101, 3.815, 8.589], [-10.186, 4.292, 8.589], [-2.753, 9.537, 8.589], [-1.376, -1.43, 7.067], [-3.028, 4.292, 7.067], [-3.854, 0.954, 7.067], [-4.68, -2.384, 7.067], [-5.506, -5.722, 7.067], [-5.506, 6.676, 7.067], [-6.332, 3.338, 7.067], [-7.158, 0.0, 7.067], [-7.984, -3.338, 7.067], [-8.81, -6.676, 7.067], [-9.636, 2.384, 7.067], [-10.462, -0.954, 7.067]]}}], "notes_on_the_results": {"notes": ["in the second cell, the contact's top layer has distorted, by up to 0.08 Å, as in a charge density wave that fits this cell or by the sheet's pull, while the slab's bottom was held flat, so the barriers and the step in the vacuum level include any change that this makes in the contact", "in the slab's own method the sheet's valence edge lies at −0.01 eV from the Fermi level, so with 0.1 eV of smearing holes enter that band and hold the Fermi level there; the hole barrier uses HSE06's edge with its spin–orbit shift, which lies at −0.04 eV from that one"]}, "run_times": ["starting structure from the learned potential PET-MAD, 2 runs (9 to 111 atoms): 21 to 30 s each on 16 vCPUs (AMD EPYC).", "r²SCAN+rVV10 relaxation in our DFT code (9 atoms): 23 s on 16 vCPUs (AMD EPYC).", "r²SCAN+rVV10 single point in our DFT code (9 atoms): 30 s on 16 vCPUs (Intel Xeon).", "r²SCAN+rVV10 single points on the whole and its two parts in our DFT code (9 atoms): 13 s on 16 vCPUs (AMD EPYC).", "r²SCAN+rVV10 relaxation in our DFT code (111 atoms): 1,463 s on 60 vCPUs (AMD EPYC).", "r²SCAN+rVV10 single point in our DFT code (111 atoms): 155 s on 60 vCPUs (AMD EPYC).", "r²SCAN+rVV10 single points on the whole and its two parts in our DFT code (111 atoms): 226 s on 60 vCPUs (AMD EPYC)."]}